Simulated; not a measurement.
{"formula": "Sr2Ag4SnSb3", "space_group": "P-4m2", "property": "plasma frequency and Fermi velocity", "method": {"name": "r²SCAN+rVV10", "program": "The DFT code and BoltzTraP2 26.3.1", "known_error": "In our tests on 28 metals, its plasma frequencies missed the measured ones by 13% in the median and were mostly too high, most of all in the magnets Fe and FeSn, at 1.7 and 2.6 times the measured."}, "notes": ["BoltzTraP2 interpolated the bands from 3696 irreducible k-points. The sums over the Fermi surface are at 300 K, without spin–orbit coupling. The plasma frequency is Drude's, unscreened. All electrons are taken to have one mean free path λ, which isn't calculated. Correlations that make electrons heavier are left out."], "structure": {"cell": {"a": 4.613, "c": 11.99}, "sites": [["Sr", "2g", 0, 0.5, 0.2373], ["Ag", "1a", 0, 0, 0], ["Ag", "1b", 0.5, 0.5, 0], ["Ag", "2g", 0, 0.5, 0.6402], ["Sn", "1c", 0.5, 0.5, 0.5], ["Sb", "1d", 0, 0, 0.5], ["Sb", "2g", 0, 0.5, 0.8637]], "relaxed_in": "r²SCAN+rVV10", "starting_structure": "a calculated one from the Alexandria database"}, "values": {"plasma_frequency_eV": 3.37, "rms_fermi_velocity_1e5_m_per_s": 5.94, "resistivity_times_mean_free_path_1e-16_ohm_m2": 27.9, "lowest_plasma_frequency_eV": 1.56, "highest_plasma_frequency_eV": 3.98, "resistivity_times_mean_free_path_along_best_axis_1e-16_ohm_m2": 20.7, "resistivity_times_mean_free_path_along_worst_axis_1e-16_ohm_m2": 91.7}, "ground_state": {"method": "r²SCAN+rVV10", "program": "dft", "energy_above_hull_meV_per_atom": 35, "magnetic_order": "none"}, "notes_on_the_results": {"notes": ["The plasma frequency is 3.98 eV in the ab plane and 1.56 along c, with a root mean square of 3.37. On their own k-mesh, these sums have 0.31 states per eV and atom at the Fermi level.", "The resistivity times λ is 20.7 × 10⁻¹⁶ Ω m² in the ab plane and 91.7 along c, with a harmonic mean of 27.9."]}, "run_times": {"this_property": ["r²SCAN+rVV10 single point with band energies, 14 runs (10 atoms, 196 k-points): from 12 s (bands at 40 k-points) to 99 s (bands at 675 k-points) on 16 vCPUs, summing to 11 min.", "BoltzTraP2, band interpolation and Boltzmann transport, 5 runs (10 atoms, 5 bands): from 3 s (40 irreducible k-points) to 17 s (1,350 irreducible k-points) on 4 vCPUs (AMD EPYC), summing to 31 s.", "BoltzTraP2, band interpolation and Boltzmann transport (10 atoms, 5 bands, 3,696 irreducible k-points): 62 s on 32 vCPUs (AMD EPYC).", "Together these used 3.4 vCPU-hours."]}}